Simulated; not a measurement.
{"formula": "Pa2O2SeS2", "space_group": "R-3m", "property": "effective masses", "method": {"name": "r²SCAN+rVV10 without spin–orbit coupling or phonons, as the bare bands' conductivity masses, averaged over each edge's carriers at 300 K", "program": "The DFT code and BoltzTraP2 26.3.1"}, "notes": ["A carrier's mass is the harmonic mean over directions.", "The distance to the next band is the least at one k-point, among the states within 0.1 eV of the edge.", "In reality an actinide's 5f bands are much changed by spin–orbit coupling and by correlation, which are left out, so the figures for any edge that is made of them are only a rough guide.", "The remaining notes are on the crystal's structure and ground state.", "Few compounds of Pa have been made, so a missing competing phase is likelier than usual.", "With spin–orbit coupling a gap in r²SCAN+rVV10 is usually too narrow, so it needn't be nearer the real one than the gap without."], "caution": "Some of these results are doubtful; see the notes after them.", "structure": {"cell": {"a": 3.832, "c": 32.101}, "sites": [["Pa", "6c", 0, 0, 0.4036], ["O", "6c", 0, 0, 0.2695], ["Se", "3a", 0, 0, 0], ["S", "6c", 0, 0, 0.1212]], "relaxed_in": "r²SCAN+rVV10", "starting_structure": "a calculated one from the Alexandria database"}, "values": {"electron_mass_mₑ": 4.5, "electron_masses_by_direction_mₑ": {"in the ab plane": 4.9, "along c": 3.8}, "electron_density_of_states_mass_mₑ": 4.8, "effective_density_of_conduction_states_at_300_K_per_cm3": 2.6e+20, "conduction_bottom_at": "Γ", "distance_to_the_next_conduction_band_eV": 0.2, "hole_mass_mₑ": 0.72, "hole_masses_by_direction_mₑ": {"in the ab plane": 0.49, "along c": 9.1}, "hole_density_of_states_mass_mₑ": 1.7, "effective_density_of_valence_states_at_300_K_per_cm3": 5.3e+19, "valence_top_at": "Γ", "distance_to_the_next_valence_band_eV": 0.0}, "ground_state": {"method": "r²SCAN+rVV10", "program": "dft", "energy_above_hull_meV_per_atom": 18, "magnetic_order": "none"}, "notes_on_the_results": {"notes": ["Two bands meet at the valence top, to within 5 meV.", "The remaining notes are on the crystal's structure and ground state.", "At its size, the gap in r²SCAN+rVV10 is typically 20 to 40% too narrow, by our tests, and can be under half the real one."], "on_the_method": {"known_error": "We have no test on bands as narrow as its electrons', whose masses depend strongly on the functional, and whose real carriers often hop as small polarons."}}, "run_times": {"this_property": ["r²SCAN+rVV10 single point with band energies, 2 runs (7 atoms, 169 k-points): 7 s (bands at 49 k-points) and 15 s (bands at 119 k-points) on 4 vCPUs (AMD EPYC).", "r²SCAN+rVV10 single point with band energies, 4 runs (7 atoms, 169 k-points): from 6 s (bands at 145 k-points) to 11 s (bands at 320 k-points) on 16 vCPUs (AMD EPYC), summing to 36 s.", "BoltzTraP2, band interpolation and Boltzmann transport (7 atoms, 9 bands, 553 irreducible k-points): 34 s on 4 vCPUs (Intel Xeon).", "Together these used 13 vCPU-minutes."]}}